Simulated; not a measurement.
{"series": "recombinative desorption, as the reaction changes (crystal: Si₀.₅Ge₀.₅; face: (001)-2×1; cover of the other sites: H; site: neighbouring atoms of two dimers in one row; site's atoms: Si and Ge; strain: that of growth on Si)", "what_changes": "the reaction", "about": "These values are gathered from the members' own records, and the series may have further members that aren't given here. A pair of members is compared in the methods that have both. The methods disagree on it if two put it in opposite orders, each by more than any stated margin, and it's otherwise too close to tell if one is within that margin. Signs are counted likewise. A percentage is null where the mean size is within the margin. Agreement between methods doesn't show that they're right.", "quantities": [{"quantity": "the reaction energy, in eV", "methods_and_checks": [{"for": ["Cl* + H* → HCl(g), at neighbouring atoms of two dimers in one row (Si–Cl and Ge–H)"], "about": "Plane-wave PAW DFT on slabs in the DFT code, with no zero-point terms. A learned potential proposed the structures, r²SCAN+rVV10 converged them, and any other method is a single point on those. This sort of step missed our check against measurements. Against 6 measured barriers to the desorption of H₂ from Si, Ge and diamond, and of HCl and HBr from Ge, with zero-point terms added and the lowest of our mechanisms for each, r²SCAN+rVV10 was off by 0.33 eV on average (15% of their mean size), and too high in 4. On the same structures the error was 0.34 eV (15%) in HSE06-D3(BJ), 0.43 eV (19%) in rev-vdW-DF2, 0.49 eV (21%) in RPBE. Of 8 differences over 0.3 eV between those cases, r²SCAN+rVV10 had the right sign in 8, and was off by 0.63 eV (39%) on average. Most of the references rest on desorption peaks with an assumed prefactor, and are uncertain by about 15%. The largest misses, on diamond, are each for one mechanism. RPBE has no dispersion term, so can put a state that dispersion binds, as it does a large adsorbed molecule, far too high. The methods' agreement is therefore also counted without it."}, {"for": ["H* + H* → H₂(g), at neighbouring atoms of two dimers in one row (Si–H and Ge–H)"], "about": "Plane-wave PAW DFT on slabs in the DFT code, with no zero-point terms. A learned potential proposed the structures, r²SCAN+rVV10 converged them, and any other method is a single point on those. This sort of step missed our check against measurements. Against 6 measured barriers to the desorption of H₂ from Si, Ge and diamond, and of HCl and HBr from Ge, with zero-point terms added and the lowest of our mechanisms for each, r²SCAN+rVV10 was off by 0.33 eV on average (15% of their mean size), and too high in 4. On the same structures the error was 0.34 eV (15%) in HSE06-D3(BJ), 0.43 eV (19%) in rev-vdW-DF2, 0.49 eV (21%) in RPBE. Of 8 differences over 0.3 eV between those cases, r²SCAN+rVV10 had the right sign in 8, and was off by 0.63 eV (39%) on average. Most of the references rest on desorption peaks with an assumed prefactor, and are uncertain by about 15%. The largest misses, on diamond, are each for one mechanism. RPBE has no dispersion term, so can put a state that dispersion binds, as it does a large adsorbed molecule, far too high. The methods' agreement is therefore also counted without it. A value “on a cluster” is a hybrid's on the slab, corrected to the named method on a cluster that is cut from it, and so isn't independent of that hybrid's."}], "members": [{"member": "Cl* + H* → HCl(g), at neighbouring atoms of two dimers in one row (Si–Cl and Ge–H)", "note": "Its own record lists a doubt.", "r²SCAN+rVV10": 2.93, "HSE06-D3(BJ)": 2.94, "rev-vdW-DF2": 2.78, "RPBE": 2.45}, {"member": "H* + H* → H₂(g), at neighbouring atoms of two dimers in one row (Si–H and Ge–H)", "r²SCAN+rVV10": 2.07, "HSE06-D3(BJ)": 2.11, "rev-vdW-DF2": 1.93, "RPBE": 1.78}], "agreement": {"margin": 0.03, "all methods but RPBE": {"on_each_member's_sign": {"agree": 2, "disagree": 0}, "on_each_pair's_order": {"agree": 1, "disagree": 0}}, "all methods": {"on_each_member's_sign": {"agree": 2, "disagree": 0}, "on_each_pair's_order": {"agree": 1, "disagree": 0}}, "HSE06-D3(BJ) against r²SCAN+rVV10": {"on_each_member's_sign": {"agree": 2, "disagree": 0}, "on_each_pair's_order": {"agree": 1, "disagree": 0}, "mean_difference": 0.025, "mean_absolute_difference_as_percent_of_the_mean_size": 1.0, "mean_absolute_difference_in_changes_between_members_as_percent_of_their_mean_size": 3.5}, "rev-vdW-DF2 against r²SCAN+rVV10": {"on_each_member's_sign": {"agree": 2, "disagree": 0}, "on_each_pair's_order": {"agree": 1, "disagree": 0}, "mean_difference": -0.145, "mean_absolute_difference_as_percent_of_the_mean_size": 5.8, "mean_absolute_difference_in_changes_between_members_as_percent_of_their_mean_size": 1.2}, "RPBE against r²SCAN+rVV10": {"on_each_member's_sign": {"agree": 2, "disagree": 0}, "on_each_pair's_order": {"agree": 1, "disagree": 0}, "mean_difference": -0.385, "mean_absolute_difference_as_percent_of_the_mean_size": 15.4, "mean_absolute_difference_in_changes_between_members_as_percent_of_their_mean_size": 22.1}}}]}